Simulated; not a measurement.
{"formula": "Zr6RhIn2", "space_group": "P-62m", "property": "electric field gradients and quadrupole couplings", "method": {"name": "r²SCAN", "program": "dft", "known_error": "In our tests on 74 crystals, none a known magnet or with a U, 83 quadrupole couplings lay typically 10% from the measured ones, but small ones can be far off, and in four salts with nearly degenerate d orbitals Fe's Mössbauer splittings were mostly 1.6 to 3 times too large."}, "notes": ["The gradients are for atoms at rest. Vzz is the tensor's principal value of largest size. A coupling is the size of eQVzz/h, for the isotope's tabulated quadrupole moment Q (Stone, IAEA, INDC(NDS)-0833, 2021). A site's number counts its element's sites in the structure's order.", "Spin–orbit coupling is left out, which can move the gradients at and beside In. In our tests it moved some heavy elements' by next to nothing, and Bi's in Bi₂Se₃ by over half.", "The gradients are those of the magnetic state, whose order, uneven filling of the orbitals or slight distortion can give a site a gradient or an asymmetry that the structure's symmetry forbids. Where it makes a site's atoms differ, the largest is given. An NQR line leaves out the hyperfine field of that order, which would split it."], "caution": "Some of these results are doubtful; see the notes after them.", "values": {"sites": {"Zr1": {"Vzz_1e21_V_per_m2": -8.93, "asymmetry": 0.39, "isotope": "91Zr", "quadrupole_coupling_size_MHz": 38.0, "highest_NQR_line_MHz": 11.1}, "Zr2": {"Vzz_1e21_V_per_m2": -1.06, "asymmetry": 0.12, "isotope": "91Zr", "quadrupole_coupling_size_MHz": 4.49, "highest_NQR_line_MHz": 1.34}, "Rh": {"Vzz_1e21_V_per_m2": 19.6, "asymmetry": 0.0}, "In": {"Vzz_1e21_V_per_m2": 16.6, "asymmetry": 0.0, "Vzz_axis": "along c", "isotope": "115In", "quadrupole_coupling_size_MHz": 309, "highest_NQR_line_MHz": 51.5}}}, "structure": {"cell": {"a": 8.182, "c": 3.419}, "sites": [["Zr", "3f", 0.3954, 0, 0], ["Zr", "3g", 0.7484, 0, 0.5], ["Rh", "1a", 0, 0, 0], ["In", "2d", "1/3", "2/3", 0.5]], "relaxed_in": "r²SCAN", "starting_structure": "a calculated one from the Alexandria database"}, "ground_state": {"method": "r²SCAN", "program": "dft", "energy_above_hull_meV_per_atom": 19, "magnetic_order": "ferromagnetic", "kind_of_order_is_decided_in_this_method": false}, "notes_on_the_results": {"notes": ["By Löwdin's projections, In's p orbital along the axis of Vzz holds 0.73 electrons, and the two across it 0.97 each on average. These counts move charge from anions to cations, so they compare only between sites with like neighbours, and to about 0.03 electron. In our tests such counts followed large changes of a gradient, but not always those of about 10%.", "At Zr1, Zr2 and Rh, a coarser mesh of k-points may change the gradient by up to a quarter, or by 0.04 × 10²¹ V/m² where it is small.", "The remaining notes are on the crystal's structure and ground state.", "The magnetic order is undecided, since the lowest states are too close to rank with confidence. DFT often gives a metal weak moments that the real one lacks, so this one's may not be real."]}, "run_times": {"this_property": ["r²SCAN single point with electric field gradients, 2 runs (9 atoms, spin-polarised): 52 s (1,216 k-points) and 89 s (2,400 k-points) on 16 vCPUs (AMD EPYC).", "r²SCAN single point (9 atoms, 540 k-points, spin-polarised): 2.2 min on 4 vCPUs (AMD EPYC).", "Together these used 46 vCPU-minutes."]}}